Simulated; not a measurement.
{"formula": "TlTi2Cl6", "space_group": "C2/m", "property": "magnetic ground state among collinear orders", "method": {"name": "r²SCAN+U+rVV10 (U = 1.4 eV on Ti)", "program": "dft", "known_error": "On oxides and halides with a U in our tests, it told rightly whether a magnet has a net moment or is an antiferromagnet in 158 of 184, missed measured ordered moments by 0.3 μB on average, and gave an order to 10 of 11 that really have none. Its competing phases and elements may have used any of our builds. Put on one zero, their energies agreed within 0.13 meV per atom in nine of ten, but about one magnetic run in fifty ended in another state."}, "notes": ["The moments are spins alone, and a site's is that within a sphere whose radius is about 0.4 of its atom's shortest bond.", "The values with spin–orbit coupling rest on a further run, with no atom moved and the spins started along c. All the others leave it out.", "In our tests on five chlorides and bromides, the gap in r²SCAN with a U was up to 1.5 eV too narrow.", "A U can give moments to a compound with one d electron that really has none, as it does the metal SrVO₃, and VO₂, whose ions really pair.", "With a U, an order of the d orbitals can distort a crystal far more than it really does."], "caution": "Some of these results are doubtful; see the notes after them.", "values": {"magnetic_order": "ferromagnetic", "kind_of_order_is_decided_in_this_method": false, "net_moment_μB_per_formula_unit": 3.0, "magnetisation_T": 0.14, "site_moments_μB": {"Ti": 1.19}, "with_spin_orbit": {"sizes_of_spin_moments_μB": {"Ti": 1.19}, "net_spin_moment_μB_per_formula_unit": 3.0}, "without_it_on_the_same_k_points": {"sizes_of_spin_moments_μB": {"Ti": 1.19}, "net_spin_moment_μB_per_formula_unit": 3.0}, "list_of_orders": [{"order": "spins opposed in none of the Ti–Ti pairs at 3.41 Å, none at 3.76 Å, half at 7.25 Å and none at 7.36 Å", "energy_meV_per_magnetic_atom": -0.2}, {"order": "parallel spins", "energy_meV_per_magnetic_atom": 0}, {"order": "spins opposed in none of the Ti–Ti pairs at 3.41 Å, half at 3.76 Å, half at 7.25 Å and none at 7.36 Å", "energy_meV_per_magnetic_atom": 0.8}, {"order": "spins opposed in none of the Ti–Ti pairs at 3.41 Å, half at 3.76 Å, half at 7.25 Å and all at 7.36 Å", "energy_meV_per_magnetic_atom": 0.9}, {"order": "spins opposed in all of the Ti–Ti pairs at 3.41 Å, half at 3.76 Å, none at 7.25 Å and none at 7.36 Å", "energy_meV_per_magnetic_atom": 112}]}, "structure": {"cell": {"a": 6.394, "b": 10.771, "c": 7.253, "beta": 90.89}, "sites": [["Tl", "2a", 0, 0, 0], ["Ti", "4h", 0, 0.3415, 0.5], ["Cl", "4i", 0.3714, 0, 0.7135], ["Cl", "8j", 0.1711, 0.1761, 0.3114]], "relaxed_in": "r²SCAN+U+rVV10 (U = 1.4 eV on Ti)", "starting_structure": "a calculated one from the Alexandria database"}, "ground_state": {"method": "r²SCAN+U+rVV10", "program": "dft", "energy_above_hull_meV_per_atom": 25}, "notes_on_the_results": {"notes": ["By their coarse meshes of k-points, the list's energies can be several meV off.", "The crystal's relaxation began in space group P-31m with 9 atoms in the primitive cell, and didn't keep that symmetry.", "The magnetic order is undecided, since the lowest states are too close to rank with confidence. One of them has opposed spins and no net moment, and the values are for another.", "No state is clearly lower than this one, of those found from 16 collinear starts. The list's distances and energies, per Ti, are from rougher runs with fewer k-points, on the structure relaxed from parallel spins. With the full k-points, and relaxed only where that promised a gain, the best other state lies 0.2 meV per Ti lower. That is so slight that parallel spins are shown by convention. In the rougher runs, an opposed order at +2.4 meV per Ti has a gap in r²SCAN+U+rVV10 that is 0.16 eV wider than parallel spins'. The list leaves out further states, from +0.9 up.", "The electrons with a U may settle in several states, and this is the lowest that a search found in this cell. The orbitals with a U have less symmetry than the starting structure, and the atoms were free to follow. A run that starts from free atoms' orbitals, with high parallel spins, ends instead in a metal. That lies 25 meV per atom above the lowest state that a search of the orbitals finds, with both on a starting guess that a learned potential had relaxed and DFT hadn't."]}}